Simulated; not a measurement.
{"formula": "Li2ZrTeO6", "space_group": "R3", "property": "dielectric response", "method": {"name": "r²SCAN perturbation theory, at 0 K", "program": "dft", "known_error": "In our tests against measurements, in r²SCAN, electronic permittivities under 5, in transition metals' compounds, were typically 10% off (4 crystals), and static ones under 20 were 4% off (85, mostly measured at room temperature)."}, "notes": ["The indices and the reflectance, at normal incidence, hold well below the gap and above the vibrations, and the polarisability is by Clausius and Mossotti's relation. A single permittivity is a mean over directions, and the single index and the reflectance follow from the mean electronic permittivity. The principal indices are listed lowest first, and the birefringence is their spread.", "Tensors have x along a and y in the plane of a and b, and a Born tensor is that of the atom at its site's listed position, with a row for each direction of the field. An element's sites are numbered in the structure's order.", "The listed frequencies are harmonic, at Γ and transverse, with each degenerate set given once. Stability away from Γ wasn't calculated.", "The static permittivity is for a cell that keeps its shape, so it leaves out any part from a piezoelectric strain.", "The values leave out spin–orbit coupling.", "The remaining notes are on the crystal's structure and ground state.", "The gap in r²SCAN is typically 20 to 30% too narrow, by our tests."], "caution": "The crystal's structure or ground state is in some doubt; see the notes after the results.", "values": {"static_permittivity": 19.7, "electronic_permittivity": 3.97, "ionic_permittivity": 15.7, "refractive_index": 1.99, "principal_refractive_indices": [1.978, 1.978, 2.02], "birefringence": 0.041, "reflectance_below_the_gap": 0.11, "electronic_polarisability_Å3_per_formula_unit": 12.7, "static_permittivity_tensor": [[16.2, 0, 0], [0, 16.2, 0], [0, 0, 26.7]], "electronic_permittivity_tensor": [[3.91, 0, 0], [0, 3.91, 0], [0, 0, 4.08]], "born_charges_e": [{"site": "Li1", "mean": 1.09, "tensor": [[1.11, -0.07, 0], [0.07, 1.11, 0], [0, 0, 1.06]]}, {"site": "Li2", "mean": 1.09, "tensor": [[1.12, 0.08, 0], [-0.08, 1.12, 0], [0, 0, 1.02]]}, {"site": "Zr", "mean": 5.66, "tensor": [[5.54, 1.03, 0], [-1.03, 5.54, 0], [0, 0, 5.91]]}, {"site": "Te", "mean": 5.91, "tensor": [[5.75, -1.05, 0], [1.05, 5.75, 0], [0, 0, 6.21]]}, {"site": "O1", "mean": -2.27, "tensor": [[-2.54, 0.43, -0.91], [0.44, -1.87, 0.57], [-0.96, 0.51, -2.39]]}, {"site": "O2", "mean": -2.32, "tensor": [[-1.62, 0.13, 0.09], [0.11, -2.99, -1.14], [0.22, -1.17, -2.34]]}], "infrared_active_frequencies_cm-1": [178, 186, 199, 227, 249, 291, 337, 361, 386, 416, 421, 436, 464, 471, 618, 638, 662, 810], "permittivity_that_each_adds": [0.07, 5.91, 2.7, 1.68, 0.8, 0.55, 0.35, 0.01, 0.26, 0.02, 1.19, 0.61, 0.03, 0.13, 0.17, 0.6, 0.68, 0.0], "other_optical_frequencies_cm-1": [], "highest_polar_longitudinal_frequency_cm-1": 831}, "structure": {"cell": {"a": 5.167, "c": 13.898}, "sites": [["Li", "3a", 0, 0, 0], ["Li", "3a", 0, 0, 0.5111], ["Zr", "3a", 0, 0, 0.7254], ["Te", "3a", 0, 0, 0.2211], ["O", "9b", 0.0359, 0.7083, 0.2951], ["O", "9b", 0.048, 0.3608, 0.8025]], "relaxed_in": "r²SCAN", "starting_structure": "a measured one from the Crystallography Open Database"}, "ground_state": {"method": "r²SCAN", "program": "dft", "energy_above_hull_meV_per_atom": 0, "magnetic_order": "none"}, "notes_on_the_results": {"notes": ["Of the 15.7 that the ions add to the mean permittivity, 5.91 comes from the vibration at 186 cm⁻¹ (kinetic energy 41% O, 37% Li and 21% Zr), 2.70 from that at 199 cm⁻¹ (69% O and 21% Zr) and 1.68 from that at 227 cm⁻¹ (56% O and 31% Zr). The polar vibrations' mean frequency, weighted by what each adds and taken over inverse squares, is 225 cm⁻¹.", "The lowest optical vibration's kinetic energy is 73% Li and 14% Zr, and the highest one's 100% O.", "The remaining notes are on the crystal's structure and ground state.", "The crystal's relaxation moved far from the starting structure."]}, "run_times": {"this_property": ["r²SCAN DFPT Γ-point phonons, permittivity and Born charges with their ground state (10 atoms, 98 k-points, further k-points of its own for the field's response): 34 s on 4 vCPUs (Intel Xeon Platinum 8488C)."]}}